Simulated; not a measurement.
{"formula": "Li8Ti4O11", "space_group": "P1", "property": "orbital make-up of the electronic states", "method": {"name": "r²SCAN+U (U = 1.4 eV on Ti), with Löwdin's projections of the states", "program": "our DFT code", "known_error": "In our tests on eleven compounds of Cr to Ni, VASP's U, which acts on other orbitals than our DFT code's, gave the d states 1 to 9 points more of the valence edge, in one made the lowest empty state another band's, and moved the d states' centre up by up to 0.4 eV and the anion's p down by up to 0.6 in the five where those were compared, while another choice of orbitals often changes a share by 10 to 60% of itself."}, "notes": ["Our DFT code projects the states on free atoms' orbitals, made orthogonal by Löwdin's method, and our own script averages over energy, so counts and shares are approximate.", "A shell's centre is the mean energy of the middle 80% of its filled states, over all its element's atoms, and its marks are the means around their 10% and 90% points. Its count includes its share of the bonds, so a formally empty shell has one too.", "What a shell has below the lowest energy that is counted, as in the 2s bands of N, O and F, is left out, so its count can be short.", "Energies are from the valence-band top, and states are counted down to −12 eV. A shell may have gaps between its marks, so its centre is a mean and needn't be a level. Weight in a distant band can pull a mark far out, and the centre too.", "The U lowers the filled states of the shell that it acts on and raises the empty ones, so these figures depend on its size.", "The shares of the highest filled and the lowest empty state are means over any states that are degenerate with them. Those within 0.3 eV can differ, since a flatter band nearby can outweigh that state.", "The rest of the states lies in shells that aren't named, such as most elements' outer s, or in no orbital, as between the atoms. Most metals' empty p shells aren't projected on, so their neighbours' counts and shares take in part of that weight.", "The remaining notes are on the crystal's structure and ground state.", "In our tests on oxides, the gap in r²SCAN with a U missed measured ones by 0.5 eV on average, and was about as often too wide as too narrow."], "structure": {"cell": {"a": 5.033, "b": 5.1, "c": 8.791, "alpha": 73.61, "beta": 83.7, "gamma": 80.71}, "sites": [["Li", "1a", 0, 0, 0], ["Li", "1a", -0.0026, 0.708, 0.3176], ["Li", "1a", 0.2532, 0.4555, 0.0789], ["Li", "1a", 0.4833, 0.8753, 0.1468], ["Li", "1a", 0.4949, 0.535, 0.4857], ["Li", "1a", 0.5362, 0.1949, 0.8145], ["Li", "1a", 0.748, 0.9582, 0.564], ["Li", "1a", 0.9791, 0.3992, 0.6269], ["Ti", "1a", 0.2413, 0.8067, 0.7349], ["Ti", "1a", 0.2478, 0.1165, 0.4016], ["Ti", "1a", 0.7447, 0.6226, 0.8979], ["Ti", "1a", 0.7496, 0.2902, 0.2302], ["O", "1a", 0.1112, 0.0856, 0.2018], ["O", "1a", 0.1346, 0.7698, 0.5241], ["O", "1a", 0.3441, 0.162, 0.5959], ["O", "1a", 0.3739, 0.8397, 0.9234], ["O", "1a", 0.3916, 0.4676, 0.2761], ["O", "1a", 0.5942, 0.5799, 0.7079], ["O", "1a", 0.608, 0.9469, 0.3466], ["O", "1a", 0.6561, 0.2632, 0.0225], ["O", "1a", 0.8634, 0.6404, 0.0981], ["O", "1a", 0.8798, 0.9748, 0.7813], ["O", "1a", 0.8845, 0.3301, 0.4222]], "relaxed_in": "r²SCAN+U (U = 1.4 eV on Ti)", "starting_structure": "a calculated one from the Open Quantum Materials Database"}, "values": {"filled_shells": {"Ti 3d": {"electrons_per_atom": 2.0, "centre_eV": -5.29, "lower_mark_eV": -6.7, "upper_mark_eV": -1.0}, "O 2p": {"electrons_per_atom": 5.1, "centre_eV": -4.99, "lower_mark_eV": -6.6, "upper_mark_eV": -3.5}}, "shares_within_0.3_eV_of_the_valence_band_top_percent": {"Ti 3d": 58, "O 2p": 15, "the rest": 28}, "shares_within_0.3_eV_of_the_conduction_band_bottom_percent": {"Ti 3d": 82, "O 2p": 14, "the rest": 4}, "shares_of_the_highest_filled_state_percent": {"Ti 3d": 58, "O 2p": 17, "the rest": 26}, "shares_of_the_lowest_empty_state_percent": {"Ti 3d": 82, "O 2p": 14, "the rest": 5}}, "ground_state": {"method": "r²SCAN+U", "program": "our DFT code", "energy_above_hull_meV_per_atom": 40, "magnetic_order": "none"}, "run_times": {"this_property": ["Our DFT code, r²SCAN+U single point with density of states (23 atoms, 144 k-points, 924-point k-mesh for the density of states): 4.2 min on 16 vCPUs (Intel Xeon)."]}}